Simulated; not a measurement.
{"formula": "LaPdIrO6", "space_group": "P-31c", "property": "Bader charges", "method": {"name": "r²SCAN, with Bader's analysis of the density", "program": "our DFT code", "known_error": "In our tests on over 100 crystals, our DFT code's and VASP's mean charges of an element differed by 0.01 e in the median, and by about 0.3 e at most, in perchlorates, where our DFT code's match a calculation with all the electrons."}, "notes": ["A Bader charge is not an oxidation state: in a salt it's usually smaller, and in an alloy it also counts how the atoms share the space.", "Our own script averages the atoms' charges, and gives any maximum of the density on a bond between two like atoms of a non-metal or metalloid to those atoms.", "The values leave out spin–orbit coupling.", "The remaining notes are on the crystal's structure and ground state.", "The ground state's two gaps alone don't show whether spin–orbit coupling has inverted the bands.", "With spin–orbit coupling a gap in r²SCAN is usually too narrow, unless the bands are inverted, so it needn't be nearer the real one than the gap without.", "The magnetic orders were compared without spin–orbit coupling, which is strong on Ir, and can change which is lowest.", "r²SCAN can choose the wrong magnetic order, or give one to a crystal that really has none."], "caution": "The crystal's structure or ground state is in some doubt; see the notes after the results.", "values": {"mean_charges_e": {"La": 2.29, "Pd": 1.51, "Ir": 2.08, "O": -0.98}, "mean_basin_volumes_Å3": {"La": 19.3, "Pd": 11.0, "Ir": 11.4, "O": 13.3}}, "structure": {"cell": {"a": 5.227, "c": 10.296}, "sites": [["La", "2b", 0, 0, 0], ["Pd", "2c", "1/3", "2/3", 0.25], ["Ir", "2d", "2/3", "1/3", 0.25], ["O", "12i", 0.006, 0.3711, 0.6451]], "relaxed_in": "r²SCAN", "starting_structure": "a calculated one from the Alexandria database"}, "ground_state": {"method": "r²SCAN", "program": "our DFT code", "energy_above_hull_meV_per_atom": 19, "magnetic_order": "antiferromagnetic"}, "notes_on_the_results": {"notes": ["The remaining notes are on the crystal's structure and ground state.", "Without a U, the gap in r²SCAN of a compound with moments on an open d shell can be several times too narrow."]}, "run_times": {"this_property": ["Our DFT code, r²SCAN single point with Bader charges (18 atoms, 196 k-points, spin-polarised): 32 s on 16 vCPUs (AMD EPYC)."]}}